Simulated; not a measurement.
{"formula": "PtInGa", "space_group": "Pnma", "property": "plasma frequency and Fermi velocity", "method": {"name": "r²SCAN", "program": "The DFT code and BoltzTraP2 26.3.1", "known_error": "In our tests on 28 metals, its plasma frequencies missed the measured ones by 13% in the median and were mostly too high, most of all in the magnets Fe and FeSn, at 1.7 and 2.6 times the measured."}, "notes": ["BoltzTraP2 interpolated the bands from 7095 irreducible k-points. The sums over the Fermi surface are at 300 K, without spin–orbit coupling. The plasma frequency is Drude's, unscreened. All electrons are taken to have one mean free path λ, which isn't calculated. Correlations that make electrons heavier are left out."], "values": {"plasma_frequency_eV": 7.38, "rms_fermi_velocity_1e5_m_per_s": 10.5, "resistivity_times_mean_free_path_1e-16_ohm_m2": 9.86, "lowest_plasma_frequency_eV": 7.2, "highest_plasma_frequency_eV": 7.59, "resistivity_times_mean_free_path_along_best_axis_1e-16_ohm_m2": 9.46, "resistivity_times_mean_free_path_along_worst_axis_1e-16_ohm_m2": 10.4}, "structure": {"cell": {"a": 8.858, "b": 4.357, "c": 6.128}, "sites": [["Pt", "4c", 0.1202, 0.25, 0.2213], ["In", "4c", 0.3768, 0.25, 0.9902], ["Ga", "4c", 0.3705, 0.25, 0.4876]], "relaxed_in": "r²SCAN", "starting_structure": "a calculated one from the Alexandria database"}, "ground_state": {"method": "r²SCAN", "program": "dft", "energy_above_hull_meV_per_atom": 38, "magnetic_order": "none"}, "notes_on_the_results": {"notes": ["The plasma frequency is 7.59 eV along b, 7.34 along a and 7.20 along c, with a root mean square of 7.38. On their own k-mesh, these sums have 0.37 states per eV and atom at the Fermi level.", "The resistivity times λ is 9.46 × 10⁻¹⁶ Ω m² along b, 9.76 along a and 10.4 along c, with a harmonic mean of 9.86."]}, "run_times": {"this_property": ["r²SCAN single point with band energies, 18 runs (12 atoms, 210 k-points): from 12 s (bands at 69 k-points) to 47 s (bands at 1,182 k-points) on 16 vCPUs, summing to 9.4 min.", "BoltzTraP2, band interpolation and Boltzmann transport, 5 runs (12 atoms, 10 bands): from 15 s (69 irreducible k-points) to 51 s (2,640 irreducible k-points) on 4 vCPUs (Intel Xeon), summing to 2.1 min.", "BoltzTraP2, band interpolation and Boltzmann transport (12 atoms, 10 bands, 7,095 irreducible k-points): 2.9 min on 32 vCPUs (Intel Xeon).", "Together these used 4.2 vCPU-hours."]}}